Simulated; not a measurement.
{"formula": "CrNi2Ir2", "space_group": "Immm", "property": "relaxed structure and formation energy", "method": {"name": "r²SCAN", "program": "dft", "known_error": "On magnetic metals in our tests, it missed measured formation enthalpies by 0.08 eV per atom and volumes by 2% on average. Its competing phases and elements may have used any of our builds. Put on one zero, their energies agreed within 0.13 meV per atom in nine of ten, but about one magnetic run in fifty ended in another state."}, "notes": ["A learned potential took the relaxation's first steps, and DFT finished it. No distortion of lower symmetry was looked for, except any that an order of spins or orbitals brings, so the crystal may be unstable against one.", "The values with spin–orbit coupling rest on a further run, with no atom moved and the spins started along c. All the others leave it out.", "The hull is built from a list of measured and predicted phases of these elements, in the same method. Most of those were relaxed by a learned potential and then loosely by DFT, which in a few left the potential's cell as it was.", "In our tests the cohesive energies of 22 transition metals missed by 0.4 eV per atom on average, and a compound carries its elements' errors in proportion.", "The states at the Fermi level are averaged over about 0.1 eV.", "The formation energy is relative to antiferromagnetic bcc Cr, ferromagnetic fcc Ni and fcc Ir.", "Our list of phases has no other structure of this formula, so none was compared.", "r²SCAN puts the magnetic metals Cr, Fe and Co too low in energy beside many of their compounds, so one that has been made can seem unstable, most of all where that element is among its competing phases. In our tests, the formation energies of CoSb, Co₂P, Zr₂Co, HfCo₂, FeGe, FeSi and Cr₃Si lay about 0.1 to 0.2 eV per atom above measured ones, but those of Pt's alloys with Cr or Fe (CrPt₃, FePt, FePt₃ and Fe₃Pt) lay about as far below.", "r²SCAN can give a metal moments that are too large, or that the real one lacks, and can choose the wrong order."], "values": {"formation_energy_eV_per_atom": -0.058, "energy_above_hull_meV_per_atom": 91, "cohesive_energy_eV_per_atom": 5.47, "band_gap_eV": 0.0, "states_at_fermi_level_per_eV_per_atom": 1.18, "unenhanced_sommerfeld_coefficient_mJ_per_K2_per_mol_of_atoms": 2.77, "density_g_per_cm3": 14.74, "volume_Å3_per_atom": 12.48, "magnetic_order": "antiferromagnetic", "kind_of_order_is_decided_in_this_method": true, "net_moment_μB_per_formula_unit": 0.0, "formation_energy_with_spin_orbit_eV_per_atom": -0.067, "band_gap_with_spin_orbit_eV": 0.0, "states_at_fermi_level_with_spin_orbit_per_eV_per_atom": 1.15, "dimensions_of_bonding": 3, "is_polar": false, "nearest_neighbours_Å": {"Ni–Ir": 2.52, "Cr–Ir": 2.61}, "neighbours": {"Cr": "8 Ir at 2.61 Å, 2 Cr at 2.65 Å and 2 Ni at 2.67 Å [cuboctahedron]", "Ni": "5 Ir (1 at 2.52 and 4 at 2.60 Å), 6 Ni (4 at 2.54 and 2 at 2.65 Å) and 1 Cr at 2.67 Å [cuboctahedron]", "Ir": "5 Ni (1 at 2.52 and 4 at 2.60 Å), 4 Cr at 2.61 Å and 3 Ir (2 at 2.65 and 1 at 2.68 Å) [cuboctahedron]"}, "lowest_mixture_of_other_formulas": [{"formula": "CrIr3", "space_group": "Pm-3m", "share_of_atoms": 0.4, "formation_energy_eV_per_atom": -0.249, "structure_is_from": "the Materials Project"}, {"formula": "Ni", "share_of_atoms": 0.4}, {"formula": "CrIr", "space_group": "Pmma", "share_of_atoms": 0.2, "formation_energy_eV_per_atom": -0.249, "structure_is_by_analogy": true}], "energy_above_that_mixture_meV_per_atom": 91}, "structure": {"cell": {"a": 2.652, "b": 3.603, "c": 13.059}, "sites": [["Cr", "2a", 0, 0, 0], ["Ni", "4i", 0, 0, 0.2042], ["Ir", "4i", 0, 0, 0.3972]], "relaxed_in": "r²SCAN", "before_relaxation": {"source": "a calculated one from the Alexandria database", "space_group": "Immm", "cell": {"a": 2.658, "b": 3.615, "c": 13.11}, "sites": [["Cr", "2a", 0, 0, 0], ["Ni", "4i", 0, 0, 0.2034], ["Ir", "4i", 0, 0, 0.3989]]}}, "run_times": {"relaxation_and_ground_state": ["The learned potential PET-OMat, first guess at the structure, which DFT may not use (5 atoms): 7 s on 4 vCPUs (Intel Xeon).", "r²SCAN single point, 2 runs (5 atoms, spin-polarised): 2.2 min (200 k-points) and 2.9 min (560 k-points, light settings) on 4 vCPUs (AMD EPYC).", "r²SCAN single point (10 atoms, 400 k-points, spin-polarised, light settings): 22 s on 16 vCPUs (AMD EPYC).", "r²SCAN relaxation, 2 runs (spin-polarised, 6 steps): 13 s (5 atoms, 560 k-points) and 24 s (10 atoms, 336 k-points) on 16 vCPUs (AMD EPYC).", "r²SCAN single point, 7 runs: from 9 s (5 atoms, 560 k-points, light settings) to 17 s (5 atoms, 1,620 k-points, spin-polarised) on 4 vCPUs (AMD EPYC), summing to 82 s.", "r²SCAN single point, 5 runs (spin-polarised): from 14 s (10 atoms, 400 k-points, light settings) to 90 s (20 atoms, 196 k-points, light settings) on 16 vCPUs (AMD EPYC), summing to 2.8 min.", "r²SCAN single point with band energies (10 atoms, 756 k-points, bands at 509 k-points, spin-polarised): 37 s on 16 vCPUs (AMD EPYC).", "r²SCAN single point with density of states (10 atoms, 162 k-points, 1,296-point k-mesh for the density of states, spin-polarised): 23 s on 16 vCPUs (AMD EPYC).", "r²SCAN+SOC single point with density of states (10 atoms, 162 k-points, 1,296-point k-mesh for the density of states): 84 s on 16 vCPUs (AMD EPYC).", "Together these used 2.1 vCPU-hours."]}}